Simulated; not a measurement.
{"formula": "Sm5Ir3", "space_group": "P4/ncc", "property": "Mössbauer parameters", "of": {"nucleus": "193Ir"}, "method": {"name": "r²SCAN", "program": "our DFT code", "known_error": "These runs use's own PAW data, which differ from the ground state's."}, "notes": ["Spin–orbit coupling is left out, which can move the gradients at and beside Ir. In our tests it moved some heavy elements' by next to nothing, and Bi's in Bi₂Se₃ by over half.", "The remaining notes are on the crystal's structure and ground state.", "Sm is calculated as trivalent, with its 4f electrons held in the core, so their moment and levels are left out. Its PAW file is pslibrary's, regenerated with an added f projector that was set by agreement with VASP.", "The ground state's values with spin–orbit coupling are our DFT code's without it, plus the changes that VASP finds in r²SCAN, since our DFT code can't add it with our PAW files that hold 4f electrons in the core."], "caution": "The crystal's structure or ground state is in some doubt; see the notes after the results.", "structure": {"origin_choice": 2, "cell": {"a": 11.065, "c": 6.479}, "sites": [["Sm", "4b", 0.75, 0.25, 0], ["Sm", "16g", 0.0424, 0.16, 0.1132], ["Ir", "4c", 0.25, 0.25, 0.371], ["Ir", "8f", 0.0966, 0.9034, 0.25]], "relaxed_in": "r²SCAN", "starting_structure": "a calculated one from the Materials Project"}, "values": {"sites": {"Ir1": {"isomer_shift_mm_per_s": 2.17, "quadrupole_splitting_mm_per_s": -2.86, "Vzz_1e21_V_per_m2": -18.5, "asymmetry": 0, "Vzz_axis": "along c (towards a neighbouring Ir)"}, "Ir2": {"isomer_shift_mm_per_s": 2.55, "quadrupole_splitting_mm_per_s": -2.93, "Vzz_1e21_V_per_m2": -18.1, "asymmetry": 0.57, "Vzz_axis": "at 72° to its shortest bond (to Sm)"}}, "mean_isomer_shift_mm_per_s": 2.42}, "ground_state": {"method": "r²SCAN", "program": "our DFT code", "energy_above_hull_meV_per_atom": 0, "magnetic_order_without_4f_moments": "none"}, "notes_on_the_results": {"notes": ["The parameters are for atoms at rest. Velocities are for the γ ray of 73 keV. The splitting has the sign of eQVzz, for the ground level's tabulated quadrupole moment Q of +751 mb (Stone, IAEA, INDC(NDS)-0833, 2021). A site's number counts its element's sites in the structure's order.", "By Löwdin's projections in our DFT code, Ir1's d orbitals hold 8.15 electrons, and dxy + dx²−y² − (dxz + dyz)/2 − dz² is +0.12, with z along the axis of Vzz; Ir2's d orbitals hold 8.18 electrons, and dxy + dx²−y² − (dxz + dyz)/2 − dz² is −0.03, with z along the axis of Vzz. These counts move charge from anions to cations, so they compare only between sites with like neighbours, and to about 0.03 electron. A positive imbalance makes Vzz more positive, but uneven p orbitals, which aren't counted, often outweigh it.", "The isomer shift is against Ir metal, from the density at the nucleus by a straight line that is fitted to the measured shifts of 7 sites. So few sites make the known error itself unsure, and five of them are complex ions, which we calculated in salts of our own choice. Any hyperfine field from the 4f moments of Sm is left out.", "The remaining notes are on the crystal's structure and ground state.", "Learned potentials relaxed some other structures of this formula and put them higher, and DFT didn't calculate them, so one may still be lower."]}, "run_times": {"this_property": ["Our DFT code, r²SCAN single point with electric field gradients (32 atoms, 128 k-points): 5.7 min on 4 vCPUs (Intel Xeon).", "Our DFT code, r²SCAN single point with electric field gradients on a coarser k-mesh as a check (32 atoms, 72 k-points): 2.5 min on 4 vCPUs (Intel Xeon).", "Our DFT code, r²SCAN single point (32 atoms, 128 k-points): 48 s on 16 vCPUs (AMD EPYC).", "Together these used 46 vCPU-minutes."]}}